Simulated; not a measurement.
{"formula": "MnSb2O6Te", "space_group": "C2/c", "property": "Mössbauer parameters", "of": {"nucleus": "121Sb"}, "method": {"name": "r²SCAN", "program": "dft", "known_error": "In our tests its isomer shifts missed 16 measured ones by 0.5 mm/s on average, and its quadrupole couplings missed 83 measured ones of various elements, three of them Sb's, by 10% in the median."}, "notes": ["Those differ slightly, which adds to the error of any difference between the runs, and can by itself fail a check.", "The parameters are for atoms at rest. Velocities are for the γ ray of 37.13 keV. They are calculated without the U, on the structure and in the magnetic order that r²SCAN+U gave. The coupling is eQVzz, for the ground level's tabulated quadrupole moment Q of −543 mb (Stone, IAEA, INDC(NDS)-0833, 2021).", "The hyperfine field rests on the calculated magnetic order, leaves out its orbital and dipolar parts, and isn't given as a value. At Sb in Pd₂MnSb it was 15% too large (Phys. Rev. C 13, OSTI 7362589).", "The isomer shift is against InSb, from the density at the nucleus by a straight line that is fitted to the measured shifts of 16 sites. In our tests that line put InSb itself at +0.47 mm/s, and not at zero. How well it ranks similar crystals hasn't been tested.", "Spin–orbit coupling is left out, which can move the gradients at and beside Sb and Te. In our tests it moved some heavy elements' by next to nothing, and Bi's in Bi₂Se₃ by over half.", "The gradients are those of the magnetic state, whose order, uneven filling of the orbitals or slight distortion can give a site a gradient or an asymmetry that the structure's symmetry forbids.", "The remaining notes are on the crystal's structure and ground state.", "In our tests on oxides, the gap in r²SCAN with a U missed measured ones by 0.5 eV on average, and was about as often too wide as too narrow.", "r²SCAN+U can choose the wrong magnetic order, or give one to a crystal that really has none."], "caution": "The crystal's structure or ground state is in some doubt; see the notes after the results.", "values": {"sites": {"Sb": {"isomer_shift_mm_per_s": -5.58, "quadrupole_coupling_mm_per_s": 15.41, "Vzz_1e21_V_per_m2": -35.1, "asymmetry": 0.11, "Vzz_axis": "at 29° to its shortest bond (to O)", "contact_hyperfine_field_T": null}}}, "structure": {"cell": {"a": 9.243, "b": 5.922, "c": 11.147, "beta": 101.34}, "sites": [["Mn", "4c", 0.25, 0.25, 0], ["Sb", "8f", 0.12, 0.2226, 0.5814], ["O", "8f", 0.0576, 0.1506, 0.0741], ["O", "8f", 0.1555, 0.0098, 0.8052], ["O", "8f", 0.1937, 0.4263, 0.4448], ["Te", "4e", 0, 0.1949, 0.25]], "relaxed_in": "r²SCAN+U (U = 1.7 eV on Mn)", "starting_structure": "a calculated one from the Open Quantum Materials Database"}, "ground_state": {"method": "r²SCAN+U", "program": "dft", "energy_above_hull_meV_per_atom": 194, "magnetic_order": "antiferromagnetic"}, "notes_on_the_results": {"notes": ["At Sb the calculation gives a contact hyperfine field of size 7.1 T.", "By Löwdin's projections, Sb's valence shell holds 1.76 s and 1.88 p electrons, of which the p orbital along the axis of Vzz holds 0.80 electrons, and the two across it 0.54 each on average. These counts move charge from anions to cations, so they compare only between sites with like neighbours, and to about 0.03 electron. In our tests such counts followed large changes of a gradient, but not always those of about 10%. In a few test crystals an s electron was worth about −19 mm/s of shift, and a p electron +1.", "The remaining notes are on the crystal's structure and ground state.", "The crystal's relaxation moved far from the starting structure."]}, "run_times": {"this_property": ["r²SCAN single point, 2 runs (40 atoms, spin-polarised): 15 s (18 k-points) and 34 s (72 k-points) on 16 vCPUs (AMD EPYC).", "r²SCAN single point with electric field gradients (40 atoms, 72 k-points, spin-polarised): 1.7 min on 16 vCPUs (AMD EPYC).", "r²SCAN single point (40 atoms, 72 k-points, spin-polarised): 80 s on 16 vCPUs (AMD EPYC).", "Together these used 62 vCPU-minutes."]}}